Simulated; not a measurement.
{"formula": "Sr2Cu2CoAlO7", "space_group": "Ima2", "property": "relaxed structure and formation energy", "method": {"name": "r²SCAN+U (U = 2.3 eV on Co)", "program": "dft", "known_error": "On oxides and halides with a U in our tests, it missed measured formation enthalpies by 0.03 eV per atom and volumes by 1% on average. Its competing phases and elements may have used any of our builds. Put on one zero, their energies agreed within 0.13 meV per atom in nine of ten, but about one magnetic run in fifty ended in another state."}, "notes": ["A learned potential took the relaxation's first steps, and DFT finished it. No distortion of lower symmetry was looked for, except any that an order of spins or orbitals brings, so the crystal may be unstable against one.", "The hull is built from a list of measured and predicted phases of these elements, in the same method. Most of those were relaxed by a learned potential and then loosely by DFT, which in a few left the potential's cell as it was.", "The energies of the metals with a U, and of O₂, F₂ and Cl₂, each have a shift that is fitted to measured formation enthalpies.", "A label such as O1 counts that element's sites, in the structure's order.", "r²SCAN binds monovalent Cu in oxides too weakly against divalent Cu and the metal, by about 0.1 eV for each Cu atom in our test against measurement. So it makes Cu₂O unstable against CuO and Cu, though the real one is stable.", "r²SCAN+U can choose the wrong magnetic order, or give one to a crystal that really has none."], "caution": "Some of these results are doubtful; see the notes after them.", "structure": {"cell": {"a": 22.695, "b": 5.323, "c": 5.274}, "sites": [["Sr", "8c", 0.1498, 0.0096, 0], ["Cu", "8c", 0.0596, 0.5006, 0.0069], ["Co", "4b", 0.25, 0.5609, 0.9636], ["Al", "4a", 0, 0, 0.0064], ["O", "4b", 0.25, 0.6064, 0.6034], ["O", "8c", 0.0542, 0.1786, 0.1856], ["O", "8c", 0.0548, 0.6777, 0.3298], ["O", "8c", 0.1725, 0.0242, 0.5145]], "relaxed_in": "r²SCAN+U (U = 2.3 eV on Co)", "before_relaxation": {"source": "a calculated one from the Materials Project", "space_group": "Ima2", "cell": {"a": 22.924, "b": 5.391, "c": 5.327}, "sites": [["Sr", "8c", 0.1505, 0.012, 0], ["Cu", "8c", 0.0591, 0.501, 0.0071], ["Co", "4b", 0.25, 0.5638, 0.9661], ["Al", "4a", 0, 0, 0.0057], ["O", "4b", 0.25, 0.6035, 0.6034], ["O", "8c", 0.054, 0.1782, 0.1858], ["O", "8c", 0.0552, 0.6763, 0.3308], ["O", "8c", 0.1735, 0.0255, 0.5189]]}}, "values": {"formation_energy_eV_per_atom": -2.075, "energy_above_hull_meV_per_atom": 87, "band_gap_eV": 1.31, "gap_is_direct": true, "least_direct_gap_eV": 1.31, "density_g_per_cm3": 5.22, "volume_Å3_per_atom": 12.25, "magnetic_order": "antiferromagnetic", "kind_of_order_is_decided_in_this_method": true, "net_moment_μB_per_formula_unit": 0.0, "dimensions_of_bonding": 3, "is_polar": true, "nearest_neighbours_Å": {"Al–O": 1.82, "Co–O": 1.84, "Cu–O": 1.95, "Sr–O": 2.42}, "neighbours": {"Sr": "7 O at 2.42 to 2.89 Å [2 more O at 3.20 to 3.29 Å]", "Cu": "5 O (3 at 1.95, 1 at 1.96 and 1 at 2.57 Å) and 1 Cu at 2.71 Å", "Co": "4 O (2 at 1.84 and 2 at 1.92 Å) [CoO₄, with angles of 100, 105 and 147°]", "Al": "4 O at 1.82 Å [AlO₄ tetrahedron, angles 94 to 118°]", "O1": "2 Co at 1.92 Å (120° apart) and 2 Sr at 2.42 Å", "O2 and O3": "1 Al at 1.82 Å, 2 Cu at 1.95 to 1.96 Å and 1 Sr at 2.54 Å", "O4": "1 Co at 1.84 Å, 4 Sr at 2.54 to 2.89 Å and 1 Cu at 2.57 Å"}, "shortest_distances_of_other_pairs_Å": {"Cu–Al": 2.96, "Sr–Co": 3.3, "Sr–Cu": 3.31, "Co–Co": 3.32, "Sr–Al": 3.4, "Sr–Sr": 3.67, "Al–Al": 3.75}, "lowest_mixture_of_other_formulas": [{"formula": "SrCuO2", "space_group": "Cmcm", "share_of_atoms": 0.41, "formation_energy_eV_per_atom": -2.015, "structure_is_from": "the Materials Project"}, {"formula": "SrAl2O4", "space_group": "P2_1", "share_of_atoms": 0.269, "formation_energy_eV_per_atom": -3.408, "structure_is_from": "the Materials Project"}, {"formula": "Co3O4", "space_group": "Fd-3m", "share_of_atoms": 0.179, "formation_energy_eV_per_atom": -1.309, "structure_is_from": "the Materials Project"}, {"formula": "SrCu2O4", "space_group": "I4_1/a", "share_of_atoms": 0.09, "formation_energy_eV_per_atom": -1.552, "structure_is_by_analogy": true}, {"formula": "CuO", "space_group": "C2/c", "share_of_atoms": 0.051, "formation_energy_eV_per_atom": -0.845, "structure_is_from": "the Materials Project"}], "energy_above_that_mixture_meV_per_atom": 87}, "notes_on_the_results": {"notes": ["One compound that might be among its lowest competing phases, Cu₅Co₁₉O₃₂ (structure by analogy, space group R3m, with 56 atoms in its primitive cell), went uncalculated, so the energy above the hull may be too low.", "Through its 7 O, Sr shares edges with 4 Sr, 4 Cu, 2 Co and 1 Al, and corners with 5 Sr and 2 Co. Through its 5 O, Cu shares edges with 4 Sr, and corners with 4 Cu (Cu–O–Cu 147°), 1 Co and 4 Al. Through its 4 O, Co shares edges with 4 Sr, and corners with 4 Sr, 2 Cu and 2 Co (Co–O–Co 120°). Through its 4 O, Al shares edges with 2 Sr, and corners with 8 Cu.", "The formation energy is relative to fcc Sr (ferromagnetic in r²SCAN, unlike the real metal; the moments lower that metal by about 8 meV per Sr atom), fcc Cu, Co's fitted energy, fcc Al and O₂'s fitted energy.", "No other structure of this formula was found to lie lower.", "Occupations of the d shells' natural orbitals, out of 1 for each spin, with U = 2.3 eV on Co: Co, majority 1.00 × 2, 0.99 × 2, 0.98 and minority 0.99, 0.39, 0.25, 0.21, 0.20.", "The electrons with a U may settle in several states, and this is the lowest that a search found in this cell.", "The band gap is direct, at a point near k = (1, 0.45, 0.44). Here k is in the reciprocal axes of the conventional cell.", "The crystal has moments on Cu, which has no U, and in our tests on such compounds the gap in r²SCAN+U was typically a third of HSE06's."]}, "run_times": {"relaxation_and_ground_state": ["The learned potential PET-OMat, first guess at the structure, which DFT may not use (26 atoms): 13 s on 4 vCPUs (AMD EPYC).", "r²SCAN+U single point, 6 runs (26 atoms): from 27 s (24 k-points, spin-polarised, light settings) to 2.0 min (36 k-points, spin-polarised) on 4 vCPUs (AMD EPYC), summing to 5.5 min.", "r²SCAN+U single point, 27 runs (spin-polarised): from 11 s (26 atoms, 64 k-points, light settings) to 81 s (26 atoms, 320 k-points) on 16 vCPUs (AMD EPYC), summing to 16 min.", "r²SCAN+U search for the lowest filling of the orbitals, 2 runs (26 atoms, 9 k-points, spin-polarised, light settings): 38 to 44 s each on 4 vCPUs (AMD EPYC).", "r²SCAN+U relaxation (26 atoms, 147 k-points, spin-polarised, 7 steps): 6.6 min on 16 vCPUs (AMD EPYC).", "r²SCAN+U relaxation, 3 runs (26 atoms, spin-polarised): from 26 s (36 k-points, 6 steps) to 2.2 min (320 k-points, 5 steps) on 16 vCPUs (AMD EPYC), summing to 4.1 min.", "r²SCAN+U single point with band energies, 3 runs (26 atoms, 147 k-points, spin-polarised): from 79 s (bands at 45 k-points) to 90 s (bands at 82 k-points) on 16 vCPUs (AMD EPYC), summing to 4.2 min.", "Together these used 8.7 vCPU-hours."]}}